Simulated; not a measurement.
{"formula": "IrP3O9", "space_group": "P-1", "property": "Raman spectrum", "method": {"name": "harmonic modes at Γ, from force constants, Born charges and Raman tensors by perturbation theory in r²SCAN, with Placzek's formula for a powder's areas at 532 nm and 300 K, off resonance", "program": "The DFT code, with our own scripts for the modes, their symmetries and their areas", "known_error": "In our tests on 40 insulators, half of 110 measured Raman lines were met within 1.4%, and nine in ten within 7%; the line of largest area was the one that is measured strongest in 8 of 10 crystals (whose spectra we took from memory), and no efficiency was set against a measured one."}, "notes": ["Strongest means of largest area. Widths aren't calculated, and a narrow line may stand taller.", "Only a few kinds of bond are examined in naming a mode's motion, so it may also stretch others.", "The values leave out spin–orbit coupling.", "The remaining notes are on the crystal's structure and ground state.", "In our tests on compounds of Rh, Ir, Pd, Pt or Au with oxygen or a halogen, the gap in r²SCAN was typically 30 to 50% narrower than HSE06's, which may itself be too wide.", "With spin–orbit coupling a gap in r²SCAN is usually too narrow, so it needn't be nearer the real one than the gap without."], "caution": "Some of these results are doubtful; see the notes after them.", "structure": {"cell": {"a": 5.012, "b": 7.053, "c": 10.382, "alpha": 98.48, "beta": 92.13, "gamma": 92.15}, "sites": [["Ir", "1a", 0, 0, 0], ["Ir", "1g", 0, 0.5, 0.5], ["P", "2i", 0.2363, 0.3076, 0.2303], ["P", "2i", 0.4767, 0.0478, 0.8202], ["P", "2i", 0.4997, 0.3349, 0.6411], ["O", "2i", 0.0858, 0.2925, 0.3505], ["O", "2i", 0.0904, 0.2688, 0.1003], ["O", "2i", 0.1873, 0.0789, 0.8429], ["O", "2i", 0.2042, 0.3538, 0.6254], ["O", "2i", 0.3297, 0.8779, 0.0689], ["O", "2i", 0.3385, 0.6613, 0.4769], ["O", "2i", 0.3807, 0.5133, 0.2387], ["O", "2i", 0.452, 0.8608, 0.3062], ["O", "2i", 0.485, 0.1721, 0.2305]], "relaxed_in": "r²SCAN", "starting_structure": "a calculated one from the Materials Project"}, "values": {"lines_allowed_by_symmetry": 36, "strongest_line_cm-1": 261, "strongest_line_percent_of_area": 14, "strongest_line_efficiency_1e-9_per_cm_per_sr": 46, "total_efficiency_1e-9_per_cm_per_sr": 330, "lines": [{"frequency_cm-1": 68, "symmetry": "Ag", "area_percent_of_strongest": 37, "kinetic_energy_and_motion": "O 71%, P 29%"}, {"frequency_cm-1": 102, "symmetry": "Ag", "area_percent_of_strongest": 5, "kinetic_energy_and_motion": "O 85%"}, {"frequency_cm-1": 114, "symmetry": "Ag", "area_percent_of_strongest": 16, "kinetic_energy_and_motion": "O 68%, P 32%"}, {"frequency_cm-1": 137, "symmetry": "Ag", "area_percent_of_strongest": 6, "kinetic_energy_and_motion": "O 66%, P 34%"}, {"frequency_cm-1": 160, "symmetry": "Ag", "area_percent_of_strongest": 21, "kinetic_energy_and_motion": "O 76%, P 24%"}, {"frequency_cm-1": 179, "symmetry": "Ag", "area_percent_of_strongest": 4, "kinetic_energy_and_motion": "O 83%, P 17%"}, {"frequency_cm-1": 218, "symmetry": "Ag", "area_percent_of_strongest": 15, "kinetic_energy_and_motion": "O 83%, P 17%"}, {"frequency_cm-1": 261, "symmetry": "Ag", "area_percent_of_strongest": 100, "kinetic_energy_and_motion": "O 79%, P 21%"}, {"frequency_cm-1": 271, "symmetry": "Ag", "area_percent_of_strongest": 31, "kinetic_energy_and_motion": "O 96%"}, {"frequency_cm-1": 288, "symmetry": "Ag", "area_percent_of_strongest": 3, "kinetic_energy_and_motion": "O 86%"}, {"frequency_cm-1": 307, "symmetry": "Ag", "area_percent_of_strongest": 11, "kinetic_energy_and_motion": "O 68%, P 32%"}, {"frequency_cm-1": 333, "symmetry": "Ag", "area_percent_of_strongest": 1, "kinetic_energy_and_motion": "O 83%, P 17%"}, {"frequency_cm-1": 366, "symmetry": "Ag", "area_percent_of_strongest": 4, "kinetic_energy_and_motion": "O 92%"}, {"frequency_cm-1": 371, "symmetry": "Ag", "area_percent_of_strongest": 22, "kinetic_energy_and_motion": "O 86%"}, {"frequency_cm-1": 394, "symmetry": "Ag", "area_percent_of_strongest": 30, "kinetic_energy_and_motion": "O 86%"}, {"frequency_cm-1": 430, "symmetry": "Ag", "area_percent_of_strongest": 2, "kinetic_energy_and_motion": "O 90%"}, {"frequency_cm-1": 460, "symmetry": "Ag", "area_percent_of_strongest": "<1", "kinetic_energy_and_motion": "O 63%, P 37%"}, {"frequency_cm-1": 497, "symmetry": "Ag", "area_percent_of_strongest": 2, "kinetic_energy_and_motion": "O 66%, P 34%"}, {"frequency_cm-1": 517, "symmetry": "Ag", "area_percent_of_strongest": 20, "kinetic_energy_and_motion": "O 79%, P 21%"}, {"frequency_cm-1": 540, "symmetry": "Ag", "area_percent_of_strongest": 52, "kinetic_energy_and_motion": "O 85%, P 15%"}, {"frequency_cm-1": 553, "symmetry": "Ag", "area_percent_of_strongest": 14, "kinetic_energy_and_motion": "O 87%"}, {"frequency_cm-1": 563, "symmetry": "Ag", "area_percent_of_strongest": 33, "kinetic_energy_and_motion": "O 73%, P 27%"}, {"frequency_cm-1": 601, "symmetry": "Ag", "area_percent_of_strongest": 3, "kinetic_energy_and_motion": "O 77%, P 23%"}, {"frequency_cm-1": 615, "symmetry": "Ag", "area_percent_of_strongest": 12, "kinetic_energy_and_motion": "O 81%, P 19%"}, {"frequency_cm-1": 689, "symmetry": "Ag", "area_percent_of_strongest": 62, "kinetic_energy_and_motion": "O 59%, P 41%"}, {"frequency_cm-1": 756, "symmetry": "Ag", "area_percent_of_strongest": 8, "kinetic_energy_and_motion": "P 66%, O 34%"}, {"frequency_cm-1": 786, "symmetry": "Ag", "area_percent_of_strongest": 4, "kinetic_energy_and_motion": "P 58%, O 42%"}, {"frequency_cm-1": 920, "symmetry": "Ag", "area_percent_of_strongest": "<1", "kinetic_energy_and_motion": "O 84%, P 16%; stretches P–O"}, {"frequency_cm-1": 1050, "symmetry": "Ag", "area_percent_of_strongest": 11, "kinetic_energy_and_motion": "O 80%, P 20%; stretches P–O"}, {"frequency_cm-1": 1091, "symmetry": "Ag", "area_percent_of_strongest": 4, "kinetic_energy_and_motion": "O 90%; stretches P–O"}, {"frequency_cm-1": 1097, "symmetry": "Ag", "area_percent_of_strongest": 16, "kinetic_energy_and_motion": "O 83%, P 17%; stretches P–O"}, {"frequency_cm-1": 1123, "symmetry": "Ag", "area_percent_of_strongest": 6, "kinetic_energy_and_motion": "O 69%, P 31%; stretches P–O"}, {"frequency_cm-1": 1159, "symmetry": "Ag", "area_percent_of_strongest": 87, "kinetic_energy_and_motion": "O 72%, P 28%; stretches P–O"}, {"frequency_cm-1": 1214, "symmetry": "Ag", "area_percent_of_strongest": 21, "kinetic_energy_and_motion": "O 59%, P 41%; stretches P–O"}, {"frequency_cm-1": 1218, "symmetry": "Ag", "area_percent_of_strongest": 32, "kinetic_energy_and_motion": "O 59%, P 41%; stretches P–O"}, {"frequency_cm-1": 1284, "symmetry": "Ag", "area_percent_of_strongest": 13, "kinetic_energy_and_motion": "O 57%, P 43%; stretches P–O"}], "optical_modes_by_where_symmetry_allows_them": {"Raman": "36Ag", "infrared": "39Au"}, "mean_electronic_permittivity": 2.78}, "ground_state": {"method": "r²SCAN", "program": "dft", "energy_above_hull_meV_per_atom": 0, "magnetic_order": "none"}, "notes_on_the_results": {"notes": ["The line at 1159 cm⁻¹ is 87% as strong as the strongest, so a small error could make them change places.", "In the vibration at 261 cm⁻¹, with the largest move of an atom taken as 0.1 Å, the first-order changes of length include −0.02 to +0.05 Å for Ir–O (2.04 to 2.05 Å long).", "For the three strongest lines, the sites with at least 15% of the kinetic energy are: none in the Ag line at 261 cm⁻¹; none in the Ag line at 1159 cm⁻¹; P2 (16%) in the Ag line at 689 cm⁻¹. An element's sites are numbered in the structure's order.", "With a least direct gap of only 2.80 eV in r²SCAN, the Raman strengths are rough, and in our test a gap of 1.2 eV gave ZnO the wrong strongest line. They grow fast as a gap narrows, so any error in the gap shows in them, and a laser of 2.33 eV that is near the real gap, or above it, gives other strengths, by resonance.", "A separate calculation of its harmonic spectrum, by frozen waves, found no imaginary mode at its own wavevectors."]}, "run_times": {"this_property": ["r²SCAN DFPT Γ-point phonons, permittivity and Born charges with their ground state (26 atoms, 48 k-points, further k-points of its own for the field's response): 98 s on 16 vCPUs (AMD EPYC).", "r²SCAN DFPT Raman tensors and χ⁽²⁾ with their ground state (26 atoms, 60 k-points, further k-points of its own for the field's response): 2.0 min on 16 vCPUs (Intel Xeon).", "Together these used 59 vCPU-minutes."]}}